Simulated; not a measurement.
{"formula": "K2UW2O10", "space_group": "Pnma", "property": "elastic stiffness", "method": {"name": "r²SCAN, from the stresses under small strains with the atoms relaxed, at 0 K", "program": "dft", "known_error": "In our tests of r²SCAN on semiconductors and insulators without moments, the bulk modulus was typically 6% from the measured one (167 crystals), and the shear modulus 4%, mostly too high (57)."}, "notes": ["The values leave out spin–orbit coupling.", "The remaining notes are on the crystal's structure and ground state.", "Where empty 5f levels set the gap, that in r²SCAN can be far narrower than a hybrid functional's, and we haven't tested it against measurement.", "With spin–orbit coupling a gap in r²SCAN is usually too narrow, so it needn't be nearer the real one than the gap without."], "caution": "Some of these results are doubtful; see the notes after them.", "values": {"bulk_modulus_GPa": null, "shear_modulus_GPa": null, "young_modulus_GPa": null, "poisson_ratio": null, "elastically_stable": null, "elastic_constants_GPa": null, "density_g_per_cm3": 6.08}, "structure": {"cell": {"a": 14.103, "b": 7.577, "c": 8.622}, "sites": [["K", "4c", 0.1949, 0.25, 0.1519], ["K", "4c", 0.2821, 0.25, 0.6706], ["U", "4c", 0.4957, 0.25, 0.0261], ["W", "8d", 0.0734, 0.502, 0.855], ["O", "4c", 0.0809, 0.25, 0.8676], ["O", "4c", 0.1223, 0.25, 0.4423], ["O", "4c", 0.3693, 0.25, 0.9894], ["O", "4c", 0.4635, 0.25, 0.3124], ["O", "8d", 0.0161, 0.0281, 0.651], ["O", "8d", 0.0769, 0.534, 0.0655], ["O", "8d", 0.1926, 0.5307, 0.8099]], "relaxed_in": "r²SCAN", "starting_structure": "a measured one from the Crystallography Open Database"}, "ground_state": {"method": "r²SCAN", "program": "dft", "energy_above_hull_meV_per_atom": 0, "magnetic_order": "none"}, "notes_on_the_results": {"notes": ["A strain of about 1% moves atoms by up to 0.15 Å, too far for the stresses to be taken as linear in it, so there are no reliable elastic constants. The crystal is very soft along that motion, or unstable. Atoms of the site K2, counting that element's sites in the structure's order, move furthest, one of them roughly along [102], under the strain ε₂ = −1%, ε₅ = +1.5% (x along a and y in the plane of a and b).", "A linear fit to the stresses all the same gives, in GPa, C₁₁ = 53.4, C₁₂ = 26.7, C₁₃ = 39.8, C₂₂ = 223, C₂₃ = 60.6, C₃₃ = 112, C₄₄ = 45.9, C₅₅ = 21.0, C₆₆ = 14.8 (atoms relaxed under strains of about 1%, x along a and y in the plane of a and b). Hill's mean of those gives a bulk modulus of 60.4 GPa and a shear modulus of 28.7 GPa. These numbers may be far off, and don't count as results.", "The remaining notes are on the crystal's structure and ground state.", "The ground state's band edges weren't searched for again with spin–orbit coupling, so its gap with that may be too wide."]}, "run_times": {"this_property": ["r²SCAN relaxation in a fixed cell for the elastic constants, 6 runs (60 atoms, 24 k-points): from 59 s (9 steps) to 3.4 min (10 steps) on 16 vCPUs, summing to 14 min."]}}